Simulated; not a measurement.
{"formula": "PbHfO3", "space_group": "Pbam", "property": "the elastic constants, and the bulk, shear and Young's moduli", "method": {"name": "small strains, starting from the crystal as relaxed in r²SCAN", "program": "VASP 6.6.1", "run_in": "r²SCAN", "as_run": ["VASP strained the relaxed crystal, in r²SCAN."], "in_general": "The cell is strained slightly along each independent direction, its atoms are relaxed, and the elastic constants are read from the stresses, in the ground state's own method and magnetic order. The moduli are Hill's means for a dense polycrystal at 0 K. They say how a perfect crystal gives at first, and nothing of when it yields or breaks. Our DFT code, VASP or ABINIT gives the forces and stresses, and our own scripts fit the constants to them. Outside our DFT code they also relax the atoms, and they correct VASP's stress for its cutoff."}, "notes": ["VASP strained the relaxed crystal, in r²SCAN."], "structure": {"cell": {"a": 5.861, "b": 11.726, "c": 8.186}, "sites": [["Pb", "4g", 0.208, 0.1298, 0], ["Pb", "4h", 0.2024, 0.1242, 0.5], ["Hf", "8i", 0.2423, 0.376, 0.2504], ["O", "4e", 0, 0, 0.2925], ["O", "4f", 0, 0.5, 0.269], ["O", "4g", 0.205, 0.902, 0], ["O", "4h", 0.2283, 0.8463, 0.5], ["O", "8i", 0.0276, 0.2396, 0.2219]], "relaxed_in": "r²SCAN", "starting_structure": "a measured one from the Crystallography Open Database"}, "values": {"bulk_modulus_in_GPa": 140, "shear_modulus_in_GPa": 81, "Young's_modulus_in_GPa": 204}, "notes_on_the_results": {"notes": ["Elastic constants in GPa (atoms relaxed under strains of about 1%, x along a and y in the plane of a and b): C₁₁ = 211, C₁₂ = 94.1, C₁₃ = 65.7, C₂₂ = 284, C₂₃ = 97.0, C₃₃ = 269, C₄₄ = 78.4, C₅₅ = 71.1, C₆₆ = 89.1.", "A polycrystal, by Hill's mean: bulk modulus 140 GPa, shear modulus 80.9 GPa, Young's modulus 204 GPa, Poisson's ratio 0.26."]}, "run_times": {"this_calculation": ["The learned potential PET-OMat, finite-difference Hessian to precondition DFT's relaxation, 7 runs (40 atoms): 12 to 21 s each on 4 vCPUs, summing to 2.2 min.", "VASP, r²SCAN relaxation in a fixed cell for the elastic constants, 6 runs (40 atoms, 36 k-points): from 13 min (3 steps) to 24 min (4 steps) on 32 vCPUs, summing to 1.8 h.", "VASP, r²SCAN relaxation in a fixed cell for the elastic constants (40 atoms, 36 k-points, 2 steps): 19 min on 16 vCPUs (AMD EPYC).", "Together these used 64 vCPU-hours."]}}